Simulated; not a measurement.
{"formula": "Ba2BiSnS5", "space_group": "Cmc2_1", "property": "electric field gradients and quadrupole couplings", "method": {"name": "r²SCAN+rVV10", "program": "dft", "known_error": "In our tests on 74 crystals, 83 quadrupole couplings of various elements lay typically 10% from the measured ones, and within 25% four times in five, though small ones can be far off."}, "notes": ["The gradients are for atoms at rest. Vzz is the tensor's principal value of largest size. A coupling is the size of eQVzz/h, for the isotope's tabulated quadrupole moment Q (Stone, IAEA, INDC(NDS)-0833, 2021, and for Bi arXiv:2503.19488). A site's number counts its element's sites in the structure's order. The gradients are calculated with harder PAW data than usual, which can change the gradients at elements other than Bi by about a tenth.", "Spin–orbit coupling is left out, which can move the gradients at and beside Bi and Sn. In our tests it moved some heavy elements' by next to nothing, and Bi's in Bi₂Se₃ by over half."], "caution": "Some of these results are doubtful; see the notes after them.", "structure": {"cell": {"a": 4.499, "b": 17.994, "c": 12.276}, "sites": [["Ba", "4a", 0, 0.1137, 0], ["Ba", "4a", 0, 0.1269, 0.3762], ["Bi", "4a", 0, 0.217, 0.6641], ["Sn", "4a", 0, 0.4459, 0.2359], ["S", "4a", 0, 0.04, 0.6521], ["S", "4a", 0, 0.2877, 0.0231], ["S", "4a", 0, 0.3154, 0.3194], ["S", "4a", 0, 0.359, 0.6855], ["S", "4a", 0, 0.4969, 0.9159]], "relaxed_in": "r²SCAN+rVV10", "starting_structure": "a calculated one from the Alexandria database"}, "values": {"sites": {"Ba1": {"Vzz_1e21_V_per_m2": 6.36, "asymmetry": 0.79, "isotope": "137Ba", "quadrupole_coupling_size_MHz": 36.3, "highest_NQR_line_MHz": 19.9}, "Ba2": {"Vzz_1e21_V_per_m2": -7.9, "asymmetry": 0.4, "isotope": "137Ba", "quadrupole_coupling_size_MHz": 45.1, "highest_NQR_line_MHz": 23.2}, "Bi": {"Vzz_1e21_V_per_m2": -29.3, "asymmetry": 0.68, "Vzz_axis": "towards a neighbouring S", "isotope": "209Bi", "quadrupole_coupling_size_MHz": 299, "highest_NQR_line_MHz": 47.9}, "Sn": {"Vzz_1e21_V_per_m2": 12.5, "asymmetry": 0.98}, "S1": {"Vzz_1e21_V_per_m2": 14.6, "asymmetry": 0.15, "isotope": "33S", "quadrupole_coupling_size_MHz": 24.5, "highest_NQR_line_MHz": 12.3}, "S2": {"Vzz_1e21_V_per_m2": 8.89, "asymmetry": 0.93, "isotope": "33S", "quadrupole_coupling_size_MHz": 14.9, "highest_NQR_line_MHz": 8.47}, "S3": {"Vzz_1e21_V_per_m2": 5.35, "asymmetry": 0.79, "isotope": "33S", "quadrupole_coupling_size_MHz": 8.97, "highest_NQR_line_MHz": 4.93}, "S4": {"Vzz_1e21_V_per_m2": 9.94, "asymmetry": 0.02, "isotope": "33S", "quadrupole_coupling_size_MHz": 16.7, "highest_NQR_line_MHz": 8.34}, "S5": {"Vzz_1e21_V_per_m2": 11.1, "asymmetry": 0.18, "isotope": "33S", "quadrupole_coupling_size_MHz": 18.6, "highest_NQR_line_MHz": 9.37}}}, "ground_state": {"method": "r²SCAN+rVV10", "program": "dft", "energy_above_hull_meV_per_atom": 32, "magnetic_order": "none"}, "notes_on_the_results": {"notes": ["By Löwdin's projections, Bi's p orbital along the axis of Vzz holds 0.75 electrons, and the two across it 0.72 each on average. These counts move charge from anions to cations, so they compare only between sites with like neighbours, and to about 0.03 electron. In our tests an imbalance of under 0.2 electron followed the gradient poorly.", "At Ba1, Ba2, Sn, S1, S2, S3, S4 and S5, a coarser mesh of k-points may change the gradient by up to a quarter, or by 0.04 × 10²¹ V/m² where it is small.", "Where the asymmetry is near 1, Vzz's sign and axis say little."]}, "run_times": {"this_property": ["r²SCAN+rVV10 single point with electric field gradients, 2 runs (18 atoms, 800 eV cutoff): 82 s (180 k-points) and 2.3 min (432 k-points) on 16 vCPUs (AMD EPYC).", "r²SCAN+rVV10 single point (18 atoms, 180 k-points): 36 s on 16 vCPUs (AMD EPYC).", "Together these used 68 vCPU-minutes."]}}